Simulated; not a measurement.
{"series": "on α-cristobalite SiO₂(101) with 4.9 single silanols per nm²: first Hf(MeCp)₂Me(OMe) binds at O–H and loses Me as CH₄; and in this step HY replaces the grafted group's OMe with Y, releasing MeOH", "what_changes": "the molecule HY", "about": "These values are gathered from the members' own records, and the series may have further members that aren't given here. A pair of members is compared in the methods that have both. The methods disagree on it if two put it in opposite orders, each by more than any stated margin, and it's otherwise too close to tell if one is within that margin. Signs are counted likewise. A percentage is null where the mean size is within the margin. Agreement between methods doesn't show that they're right.", "quantities": [{"quantity": "the barrier from the lowest earlier minimum on the surface to the saddle, in eV", "methods_and_checks": ["Plane-wave PAW DFT on slabs in the DFT code, with no zero-point terms. A learned potential proposed the structures, r²SCAN+rVV10 converged them, and any other method is a single point on those. This sort of step missed our check against measurements. Against 4 measured apparent activation energies, of silanes with silica's OH and of water with Al–CH₃, with zero-point terms added, r²SCAN+rVV10 was off by 0.27 eV on average (31% of their mean size), and too low in 2. On the same structures the error was 0.26 eV (30%) in HSE06-D3(BJ), 0.28 eV (33%) in rev-vdW-DF2, 0.48 eV (56%) in RPBE. Of 5 differences over 0.3 eV between those cases, r²SCAN+rVV10 had the right sign in 3, and was off by 0.45 eV (55%) on average. One reference was measured in supercritical CO₂, and one is our slope through two measured rates. No barrier of a metal precursor, or on a nitride, was checked. As a rough test of energies, one molecule's ligand exchanges in r²SCAN+rVV10 released this share of a whole cycle's measured heat, which includes the film's condensation: 72% for Al₂O₃. RPBE has no dispersion term, so can put a state that dispersion binds, as it does a large adsorbed molecule, far too high. The methods' agreement is therefore also counted without it."], "members": [{"member": "H₂O", "note": "Its own record lists a doubt.", "r²SCAN+rVV10": 1.34, "HSE06-D3(BJ)": 1.48, "rev-vdW-DF2": 1.34, "RPBE": 1.65, "ωB97M-V": 1.45}, {"member": "H₂S", "note": "Its own record lists a doubt.", "r²SCAN+rVV10": 1.08, "HSE06-D3(BJ)": 1.15, "rev-vdW-DF2": 1.06, "RPBE": 1.14, "ωB97M-V": 1.23}, {"member": "NH₃", "note": "Its own record lists a doubt.", "r²SCAN+rVV10": 1.4, "HSE06-D3(BJ)": 1.47, "rev-vdW-DF2": 1.4, "RPBE": 1.71, "ωB97M-V": 1.44}], "agreement": {"margin": 0.03, "all methods but RPBE": {"on_each_member's_sign": {"agree": 3, "disagree": 0}, "on_each_pair's_order": {"agree": 2, "disagree": 0, "too_close_to_tell": 1}}, "all methods": {"on_each_member's_sign": {"agree": 3, "disagree": 0}, "on_each_pair's_order": {"agree": 2, "disagree": 0, "too_close_to_tell": 1}}, "HSE06-D3(BJ) against r²SCAN+rVV10": {"on_each_member's_sign": {"agree": 3, "disagree": 0}, "on_each_pair's_order": {"agree": 2, "disagree": 0, "too_close_to_tell": 1}, "mean_difference": 0.0933, "mean_absolute_difference_as_percent_of_the_mean_size": 7.3, "mean_absolute_difference_in_changes_between_members_as_percent_of_their_mean_size": 21.9}, "rev-vdW-DF2 against r²SCAN+rVV10": {"on_each_member's_sign": {"agree": 3, "disagree": 0}, "on_each_pair's_order": {"agree": 3, "disagree": 0}, "mean_difference": -0.00667, "mean_absolute_difference_as_percent_of_the_mean_size": 0.5, "mean_absolute_difference_in_changes_between_members_as_percent_of_their_mean_size": 6.3}, "ωB97M-V against r²SCAN+rVV10": {"on_each_member's_sign": {"agree": 3, "disagree": 0}, "on_each_pair's_order": {"agree": 2, "disagree": 0, "too_close_to_tell": 1}, "mean_difference": 0.1, "mean_absolute_difference_as_percent_of_the_mean_size": 7.9, "mean_absolute_difference_in_changes_between_members_as_percent_of_their_mean_size": 34.4}, "RPBE against r²SCAN+rVV10": {"on_each_member's_sign": {"agree": 3, "disagree": 0}, "on_each_pair's_order": {"agree": 3, "disagree": 0}, "mean_difference": 0.227, "mean_absolute_difference_as_percent_of_the_mean_size": 17.8, "mean_absolute_difference_in_changes_between_members_as_percent_of_their_mean_size": 78.1}}}, {"quantity": "the largest rise on the whole way from the reactants to the products, any desorption included, in eV", "methods_and_checks": ["Plane-wave PAW DFT on slabs in the DFT code, with no zero-point terms. A learned potential proposed the structures, r²SCAN+rVV10 converged them, and any other method is a single point on those. This sort of step missed our check against measurements. Against 4 measured apparent activation energies, of silanes with silica's OH and of water with Al–CH₃, with zero-point terms added, r²SCAN+rVV10 was off by 0.27 eV on average (31% of their mean size), and too low in 2. On the same structures the error was 0.26 eV (30%) in HSE06-D3(BJ), 0.28 eV (33%) in rev-vdW-DF2, 0.48 eV (56%) in RPBE. Of 5 differences over 0.3 eV between those cases, r²SCAN+rVV10 had the right sign in 3, and was off by 0.45 eV (55%) on average. One reference was measured in supercritical CO₂, and one is our slope through two measured rates. No barrier of a metal precursor, or on a nitride, was checked. As a rough test of energies, one molecule's ligand exchanges in r²SCAN+rVV10 released this share of a whole cycle's measured heat, which includes the film's condensation: 72% for Al₂O₃. RPBE has no dispersion term, so can put a state that dispersion binds, as it does a large adsorbed molecule, far too high. The methods' agreement is therefore also counted without it."], "members": [{"member": "H₂O", "note": "Its own record lists a doubt.", "r²SCAN+rVV10": 1.34, "HSE06-D3(BJ)": 1.48, "rev-vdW-DF2": 1.34, "RPBE": 1.65, "ωB97M-V": 1.45}, {"member": "H₂S", "note": "Its own record lists a doubt.", "r²SCAN+rVV10": 1.08, "HSE06-D3(BJ)": 1.15, "rev-vdW-DF2": 1.06, "RPBE": 1.19, "ωB97M-V": 1.23}, {"member": "NH₃", "note": "Its own record lists a doubt.", "r²SCAN+rVV10": 1.4, "HSE06-D3(BJ)": 1.47, "rev-vdW-DF2": 1.4, "RPBE": 1.71, "ωB97M-V": 1.44}], "agreement": {"margin": 0.03, "all methods but RPBE": {"on_each_member's_sign": {"agree": 3, "disagree": 0}, "on_each_pair's_order": {"agree": 2, "disagree": 0, "too_close_to_tell": 1}}, "all methods": {"on_each_member's_sign": {"agree": 3, "disagree": 0}, "on_each_pair's_order": {"agree": 2, "disagree": 0, "too_close_to_tell": 1}}, "HSE06-D3(BJ) against r²SCAN+rVV10": {"on_each_member's_sign": {"agree": 3, "disagree": 0}, "on_each_pair's_order": {"agree": 2, "disagree": 0, "too_close_to_tell": 1}, "mean_difference": 0.0933, "mean_absolute_difference_as_percent_of_the_mean_size": 7.3, "mean_absolute_difference_in_changes_between_members_as_percent_of_their_mean_size": 21.9}, "rev-vdW-DF2 against r²SCAN+rVV10": {"on_each_member's_sign": {"agree": 3, "disagree": 0}, "on_each_pair's_order": {"agree": 3, "disagree": 0}, "mean_difference": -0.00667, "mean_absolute_difference_as_percent_of_the_mean_size": 0.5, "mean_absolute_difference_in_changes_between_members_as_percent_of_their_mean_size": 6.3}, "ωB97M-V against r²SCAN+rVV10": {"on_each_member's_sign": {"agree": 3, "disagree": 0}, "on_each_pair's_order": {"agree": 2, "disagree": 0, "too_close_to_tell": 1}, "mean_difference": 0.1, "mean_absolute_difference_as_percent_of_the_mean_size": 7.9, "mean_absolute_difference_in_changes_between_members_as_percent_of_their_mean_size": 34.4}, "RPBE against r²SCAN+rVV10": {"on_each_member's_sign": {"agree": 3, "disagree": 0}, "on_each_pair's_order": {"agree": 3, "disagree": 0}, "mean_difference": 0.243, "mean_absolute_difference_as_percent_of_the_mean_size": 19.1, "mean_absolute_difference_in_changes_between_members_as_percent_of_their_mean_size": 62.5}}}, {"quantity": "the saddle's energy from the gas, in eV", "methods_and_checks": ["Plane-wave PAW DFT on slabs in the DFT code, with no zero-point terms. A learned potential proposed the structures, r²SCAN+rVV10 converged them, and any other method is a single point on those. This sort of step missed our check against measurements. Against 4 measured apparent activation energies, of silanes with silica's OH and of water with Al–CH₃, with zero-point terms added, r²SCAN+rVV10 was off by 0.27 eV on average (31% of their mean size), and too low in 2. On the same structures the error was 0.26 eV (30%) in HSE06-D3(BJ), 0.28 eV (33%) in rev-vdW-DF2, 0.48 eV (56%) in RPBE. Of 5 differences over 0.3 eV between those cases, r²SCAN+rVV10 had the right sign in 3, and was off by 0.45 eV (55%) on average. One reference was measured in supercritical CO₂, and one is our slope through two measured rates. No barrier of a metal precursor, or on a nitride, was checked. As a rough test of energies, one molecule's ligand exchanges in r²SCAN+rVV10 released this share of a whole cycle's measured heat, which includes the film's condensation: 72% for Al₂O₃. RPBE has no dispersion term, so can put a state that dispersion binds, as it does a large adsorbed molecule, far too high. The methods' agreement is therefore also counted without it."], "members": [{"member": "H₂O", "note": "Its own record lists a doubt.", "r²SCAN+rVV10": 0.58, "HSE06-D3(BJ)": 0.73, "rev-vdW-DF2": 0.64, "RPBE": 1.28, "ωB97M-V": 0.77}, {"member": "H₂S", "note": "Its own record lists a doubt.", "r²SCAN+rVV10": 0.62, "HSE06-D3(BJ)": 0.64, "rev-vdW-DF2": 0.64, "RPBE": 1.19, "ωB97M-V": 0.78}, {"member": "NH₃", "note": "Its own record lists a doubt.", "r²SCAN+rVV10": 0.9, "HSE06-D3(BJ)": 0.97, "rev-vdW-DF2": 0.9, "RPBE": 1.57, "ωB97M-V": 1.01}], "agreement": {"margin": 0.03, "all methods but RPBE": {"on_each_member's_sign": {"agree": 3, "disagree": 0}, "on_each_pair's_order": {"agree": 2, "disagree": 1}}, "all methods": {"on_each_member's_sign": {"agree": 3, "disagree": 0}, "on_each_pair's_order": {"agree": 2, "disagree": 1}}, "HSE06-D3(BJ) against r²SCAN+rVV10": {"on_each_member's_sign": {"agree": 3, "disagree": 0}, "on_each_pair's_order": {"agree": 2, "disagree": 1}, "mean_difference": 0.08, "mean_absolute_difference_as_percent_of_the_mean_size": 11.4, "mean_absolute_difference_in_changes_between_members_as_percent_of_their_mean_size": 40.6}, "rev-vdW-DF2 against r²SCAN+rVV10": {"on_each_member's_sign": {"agree": 3, "disagree": 0}, "on_each_pair's_order": {"agree": 2, "disagree": 0, "too_close_to_tell": 1}, "mean_difference": 0.0267, "mean_absolute_difference_as_percent_of_the_mean_size": 3.8, "mean_absolute_difference_in_changes_between_members_as_percent_of_their_mean_size": 18.8}, "ωB97M-V against r²SCAN+rVV10": {"on_each_member's_sign": {"agree": 3, "disagree": 0}, "on_each_pair's_order": {"agree": 2, "disagree": 0, "too_close_to_tell": 1}, "mean_difference": 0.153, "mean_absolute_difference_as_percent_of_the_mean_size": 21.9, "mean_absolute_difference_in_changes_between_members_as_percent_of_their_mean_size": 25.0}, "RPBE against r²SCAN+rVV10": {"on_each_member's_sign": {"agree": 3, "disagree": 0}, "on_each_pair's_order": {"agree": 2, "disagree": 1}, "mean_difference": 0.647, "mean_absolute_difference_as_percent_of_the_mean_size": 92.4, "mean_absolute_difference_in_changes_between_members_as_percent_of_their_mean_size": 40.6}}}, {"quantity": "the adsorption energy, in eV", "methods_and_checks": ["Plane-wave PAW DFT on slabs in the DFT code, with no zero-point terms. A learned potential proposed the structures, r²SCAN+rVV10 converged them, and any other method is a single point on those. This sort of step missed our check against measurements. Against 4 measured apparent activation energies, of silanes with silica's OH and of water with Al–CH₃, with zero-point terms added, r²SCAN+rVV10 was off by 0.27 eV on average (31% of their mean size), and too low in 2. On the same structures the error was 0.26 eV (30%) in HSE06-D3(BJ), 0.28 eV (33%) in rev-vdW-DF2, 0.48 eV (56%) in RPBE. Of 5 differences over 0.3 eV between those cases, r²SCAN+rVV10 had the right sign in 3, and was off by 0.45 eV (55%) on average. One reference was measured in supercritical CO₂, and one is our slope through two measured rates. No barrier of a metal precursor, or on a nitride, was checked. As a rough test of energies, one molecule's ligand exchanges in r²SCAN+rVV10 released this share of a whole cycle's measured heat, which includes the film's condensation: 72% for Al₂O₃. RPBE has no dispersion term, so can put a state that dispersion binds, as it does a large adsorbed molecule, far too high. The methods' agreement is therefore also counted without it."], "members": [{"member": "H₂O", "note": "Its own record lists a doubt.", "r²SCAN+rVV10": -0.76, "HSE06-D3(BJ)": -0.75, "rev-vdW-DF2": -0.7, "RPBE": -0.36, "ωB97M-V": -0.68}, {"member": "H₂S", "note": "Its own record lists a doubt.", "r²SCAN+rVV10": -0.46, "HSE06-D3(BJ)": -0.51, "rev-vdW-DF2": -0.43, "RPBE": 0.04, "ωB97M-V": -0.45}, {"member": "NH₃", "note": "Its own record lists a doubt.", "r²SCAN+rVV10": -0.51, "HSE06-D3(BJ)": -0.5, "rev-vdW-DF2": -0.5, "RPBE": -0.14, "ωB97M-V": -0.44}], "agreement": {"margin": 0.03, "all methods but RPBE": {"on_each_member's_sign": {"agree": 3, "disagree": 0}, "on_each_pair's_order": {"agree": 2, "disagree": 0, "too_close_to_tell": 1}}, "all methods": {"on_each_member's_sign": {"agree": 2, "disagree": 1}, "on_each_pair's_order": {"agree": 2, "disagree": 0, "too_close_to_tell": 1}}, "HSE06-D3(BJ) against r²SCAN+rVV10": {"on_each_member's_sign": {"agree": 3, "disagree": 0}, "on_each_pair's_order": {"agree": 2, "disagree": 0, "too_close_to_tell": 1}, "mean_difference": -0.01, "mean_absolute_difference_as_percent_of_the_mean_size": 4.0, "mean_absolute_difference_in_changes_between_members_as_percent_of_their_mean_size": 20.0}, "rev-vdW-DF2 against r²SCAN+rVV10": {"on_each_member's_sign": {"agree": 3, "disagree": 0}, "on_each_pair's_order": {"agree": 3, "disagree": 0}, "mean_difference": 0.0333, "mean_absolute_difference_as_percent_of_the_mean_size": 5.8, "mean_absolute_difference_in_changes_between_members_as_percent_of_their_mean_size": 16.7}, "ωB97M-V against r²SCAN+rVV10": {"on_each_member's_sign": {"agree": 3, "disagree": 0}, "on_each_pair's_order": {"agree": 2, "disagree": 0, "too_close_to_tell": 1}, "mean_difference": 0.0533, "mean_absolute_difference_as_percent_of_the_mean_size": 9.2, "mean_absolute_difference_in_changes_between_members_as_percent_of_their_mean_size": 23.3}, "RPBE against r²SCAN+rVV10": {"on_each_member's_sign": {"agree": 2, "disagree": 1}, "on_each_pair's_order": {"agree": 3, "disagree": 0}, "mean_difference": 0.423, "mean_absolute_difference_as_percent_of_the_mean_size": 73.4, "mean_absolute_difference_in_changes_between_members_as_percent_of_their_mean_size": 43.3}}}, {"quantity": "the reaction energy, in eV", "methods_and_checks": ["Plane-wave PAW DFT on slabs in the DFT code, with no zero-point terms. A learned potential proposed the structures, r²SCAN+rVV10 converged them, and any other method is a single point on those. This sort of step missed our check against measurements. Against 4 measured apparent activation energies, of silanes with silica's OH and of water with Al–CH₃, with zero-point terms added, r²SCAN+rVV10 was off by 0.27 eV on average (31% of their mean size), and too low in 2. On the same structures the error was 0.26 eV (30%) in HSE06-D3(BJ), 0.28 eV (33%) in rev-vdW-DF2, 0.48 eV (56%) in RPBE. Of 5 differences over 0.3 eV between those cases, r²SCAN+rVV10 had the right sign in 3, and was off by 0.45 eV (55%) on average. One reference was measured in supercritical CO₂, and one is our slope through two measured rates. No barrier of a metal precursor, or on a nitride, was checked. As a rough test of energies, one molecule's ligand exchanges in r²SCAN+rVV10 released this share of a whole cycle's measured heat, which includes the film's condensation: 72% for Al₂O₃. RPBE has no dispersion term, so can put a state that dispersion binds, as it does a large adsorbed molecule, far too high. The methods' agreement is therefore also counted without it."], "members": [{"member": "H₂O", "note": "Its own record lists a doubt.", "r²SCAN+rVV10": -0.07, "HSE06-D3(BJ)": -0.09, "rev-vdW-DF2": -0.07, "RPBE": -0.41, "ωB97M-V": -0.03}, {"member": "H₂S", "note": "Its own record lists a doubt.", "r²SCAN+rVV10": 0.15, "HSE06-D3(BJ)": -0.03, "rev-vdW-DF2": 0.14, "RPBE": -0.06, "ωB97M-V": 0.15}, {"member": "NH₃", "note": "Its own record lists a doubt.", "r²SCAN+rVV10": 0.7, "HSE06-D3(BJ)": 0.62, "rev-vdW-DF2": 0.66, "RPBE": 0.34, "ωB97M-V": 0.71}], "agreement": {"margin": 0.03, "all methods but RPBE": {"on_each_member's_sign": {"agree": 1, "disagree": 0, "too_close_to_tell": 2}, "on_each_pair's_order": {"agree": 3, "disagree": 0}}, "all methods": {"on_each_member's_sign": {"agree": 1, "disagree": 1, "too_close_to_tell": 1}, "on_each_pair's_order": {"agree": 3, "disagree": 0}}, "HSE06-D3(BJ) against r²SCAN+rVV10": {"on_each_member's_sign": {"agree": 2, "disagree": 0, "too_close_to_tell": 1}, "on_each_pair's_order": {"agree": 3, "disagree": 0}, "mean_difference": -0.0933, "mean_absolute_difference_as_percent_of_the_mean_size": 30.4, "mean_absolute_difference_in_changes_between_members_as_percent_of_their_mean_size": 20.8}, "rev-vdW-DF2 against r²SCAN+rVV10": {"on_each_member's_sign": {"agree": 3, "disagree": 0}, "on_each_pair's_order": {"agree": 3, "disagree": 0}, "mean_difference": -0.0167, "mean_absolute_difference_as_percent_of_the_mean_size": 5.4, "mean_absolute_difference_in_changes_between_members_as_percent_of_their_mean_size": 5.2}, "ωB97M-V against r²SCAN+rVV10": {"on_each_member's_sign": {"agree": 2, "disagree": 0, "too_close_to_tell": 1}, "on_each_pair's_order": {"agree": 3, "disagree": 0}, "mean_difference": 0.0167, "mean_absolute_difference_as_percent_of_the_mean_size": 5.4, "mean_absolute_difference_in_changes_between_members_as_percent_of_their_mean_size": 5.2}, "RPBE against r²SCAN+rVV10": {"on_each_member's_sign": {"agree": 2, "disagree": 1}, "on_each_pair's_order": {"agree": 3, "disagree": 0}, "mean_difference": -0.303, "mean_absolute_difference_as_percent_of_the_mean_size": 98.9, "mean_absolute_difference_in_changes_between_members_as_percent_of_their_mean_size": 19.5}}}]}